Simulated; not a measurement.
{"formula": "NaErSe2", "space_group": "R-3m", "property": "refractive index and optical absorption", "method": {"name": "r²SCAN by independent particles, moved to HSE06's gap, without excitons, local fields, phonons or spin–orbit coupling", "program": "our DFT code"}, "notes": ["The 4f electrons of Er are held in the core, so every transition from or to them is missing, and the real crystal can absorb light below these onsets.", "The onsets share the error of HSE06's gap. In our tests on six semiconductors with 4f electrons in the core, HSE06's gap was narrower than the measured one, mostly an edge of absorption, by 0.35 eV on average and by up to 0.6.", "Coordinates of k are in the reciprocal axes of the conventional cell.", "The remaining notes are on the crystal's structure and ground state.", "Er is calculated as trivalent, with its 4f electrons held in the core, so their moment and levels are left out. Its PAW file is pslibrary's, regenerated with an added f projector that was set by agreement with VASP.", "The gap in r²SCAN is usually too narrow, but the 4f levels that are left out, above all Pr's and Tb's, can really lie inside a wide gap, and make the real one narrower still."], "structure": {"cell": {"a": 4.087, "c": 20.746}, "sites": [["Na", "3a", 0, 0, 0], ["Er", "3b", 0, 0, 0.5], ["Se", "6c", 0, 0, 0.2429]], "relaxed_in": "r²SCAN", "starting_structure": "a calculated one from the Materials Project"}, "values": {"refractive_index_at_long_wavelengths": 2.33, "electronic_permittivity": 5.43, "refractive_index_at_589_nm": 2.47, "refractive_index_at_589_nm_by_polarisation": {"across c": 2.52, "along c": 2.35}, "birefringence_at_long_wavelengths": 0.127, "birefringence_at_589_nm": 0.169, "abbe_number": 13, "onset_of_direct_absorption_at_1_per_μm_eV": 3.8, "onset_above_band_gap_eV": 1.09, "onset_of_direct_absorption_at_10_per_μm_eV": 3.85, "direct_absorption_at_589_nm_per_μm": 0, "efficiency_of_an_ideal_solar_cell_0.5_μm_thick_by_direct_absorption_percent": 0.2}, "ground_state": {"method": "r²SCAN", "program": "our DFT code", "energy_above_hull_meV_per_atom": 0, "magnetic_order_without_4f_moments": "none"}, "notes_on_the_results": {"notes": ["Every transition is moved up by 0.51 eV, which makes the least direct gap 3.80 eV, as in HSE06. The band gap in HSE06 is 2.71 eV, and without phonons nothing is absorbed between the two.", "The transition across r²SCAN's least direct gap, at the zone-boundary point k = (0, 0.5, 1), is allowed: its Kane energy 2|p|²/m is 2.82 eV, as a mean over polarisations (4.2 across c and 0.00 along c). Another strong transition lies only 0.09 eV higher, and isn't counted.", "The polarisations' onsets lie close together: their spread, from where one reaches 1 per μm to where all do, is 0.03 eV.", "Up to 11 eV, the mean ε₂, smoothed, has peaks of 12 at 4.2 eV and 10 at 6.8 eV.", "Sunlight (AM1.5G) offers 3.9 mA/cm² above the band gap of 2.71 eV, of which a film 500 nm thick on a mirror, with no reflection at its front, absorbs 0.1 by direct transitions. With only the radiative loss of a perfect absorber with that gap, a film's efficiency would be 0.2%. With so indirect a gap a real film also absorbs with a phonon's help, as silicon does, and could be far more efficient."], "on_the_method": {"known_error": "We have no test with 4f electrons held in the core, and in our tests on 54 other crystals with direct gaps over 1.2 eV, it missed the refractive index measured below the gap by 3% on average."}}, "run_times": {"this_property": ["Our DFT code, HSE06 single point with band energies (4 atoms, 108 k-points, bands at 2 k-points): 23 s on 16 vCPUs (AMD EPYC).", "Our DFT code, r²SCAN single point with independent-particle optics, 2 runs (4 atoms, 196 k-points): 5 s (1 k-point for the optics, 14 empty bands) and 68 s (24 empty bands) on 4 vCPUs (AMD EPYC).", "Together these used 11 vCPU-minutes."]}}